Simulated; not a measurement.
{"formula": "Rh2AuZn9", "space_group": "P4/mmm", "property": "plasma frequency and Fermi velocity", "method": {"name": "r²SCAN", "program": "The DFT code and BoltzTraP2 26.3.1", "known_error": "In our tests on 28 metals, its plasma frequencies missed the measured ones by 13% in the median and were mostly too high, most of all in the magnets Fe and FeSn, at 1.7 and 2.6 times the measured."}, "notes": ["BoltzTraP2 interpolated the bands from 1944 irreducible k-points. The sums over the Fermi surface are at 300 K, without spin–orbit coupling. The plasma frequency is Drude's, unscreened. All electrons are taken to have one mean free path λ, which isn't calculated. Correlations that make electrons heavier are left out."], "structure": {"cell": {"a": 3.805, "c": 11.539}, "sites": [["Rh", "2g", 0, 0, 0.342], ["Au", "1a", 0, 0, 0], ["Zn", "1c", 0.5, 0.5, 0], ["Zn", "2e", 0, 0.5, 0.5], ["Zn", "2h", 0.5, 0.5, 0.3347], ["Zn", "4i", 0, 0.5, 0.1765]], "relaxed_in": "r²SCAN", "starting_structure": "a calculated one from the Alexandria database"}, "values": {"plasma_frequency_eV": 5.86, "rms_fermi_velocity_1e5_m_per_s": 8.27, "resistivity_times_mean_free_path_1e-16_ohm_m2": 12.4, "lowest_plasma_frequency_eV": 4.41, "highest_plasma_frequency_eV": 6.46, "resistivity_times_mean_free_path_along_best_axis_1e-16_ohm_m2": 10.3, "resistivity_times_mean_free_path_along_worst_axis_1e-16_ohm_m2": 20.8}, "ground_state": {"method": "r²SCAN", "program": "dft", "energy_above_hull_meV_per_atom": 24, "magnetic_order": "none"}, "notes_on_the_results": {"notes": ["The plasma frequency is 6.46 eV in the ab plane and 4.41 along c, with a root mean square of 5.86. On their own k-mesh, these sums have 0.27 states per eV and atom at the Fermi level.", "The resistivity times λ is 10.3 × 10⁻¹⁶ Ω m² in the ab plane and 20.8 along c, with a harmonic mean of 12.4."]}, "run_times": {"this_property": ["r²SCAN single point with band energies (12 atoms, 256 k-points, bands at 56 k-points): 21 s on 4 vCPUs (AMD EPYC).", "r²SCAN single point with band energies, 9 runs (12 atoms, 256 k-points): from 10 s (bands at 126 k-points) to 26 s (bands at 972 k-points) on 16 vCPUs (AMD EPYC), summing to 3.1 min.", "BoltzTraP2, band interpolation and Boltzmann transport, 5 runs (12 atoms, 7 bands): from 7 s (126 irreducible k-points) to 32 s (1,944 irreducible k-points) on 4 vCPUs (AMD EPYC), summing to 72 s.", "Together these used 55 vCPU-minutes."]}}